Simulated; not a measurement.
{"step": "SiH3Cl* → SiH2Cl* + H*", "covered_by": "CH3CH(CH3)O*, 6 in the cell, or 4.4 a nm²", "face": "C54-TiSi₂(111)", "about": "Part of a network of reactions for the thermal atomic layer deposition of TiSi2 on itself. The slab was cut from the crystal at rev-vdW-DF2's lattice (a = 4.805, b = 8.267, c = 8.541 Å), and is 6.9 Å thick, with its lowest 42% of atoms held and Si outermost. In rev-vdW-DF2 it had the lowest surface energy of 26 endings of 9 low-index faces that aren't polar, each in its smallest cell, at chemical potentials midway between those of the film's equilibria with its two neighbouring solids. In rev-vdW-DF2's tests of this slab with Cl, CO and an adatom, a finer k-mesh than the energies' moved an energy of adsorption by up to 0.01 eV (1.1%), a wider cell (where the site was the same) by 0.006 eV (0.5%), and more held layers by 0.04 eV (3.5%), where the percentages are of those energies' mean size. The film is taken to be this form of the crystal, though it may grow in another, or be amorphous.", "method": "Plane-wave PAW DFT in our DFT code. rev-vdW-DF2 made the structures and vibrations, from starts that learned potentials proposed, and r²SCAN+rVV10, optB88-vdW and RPBE are single points on those structures. optB88-vdW is close kin to rev-vdW-DF2, so their agreement shows little. RPBE has no dispersion, so it binds large fragments too weakly, to the slab and to each other. A star marks what is adsorbed. Energies are electronic, with no zero-point energy unless they say so. PET-MAD ran with D3 dispersion. The slab is Ti24Si48, with its lowest 30 atoms held, in a cell of 1.36 nm² by 25 Å, with a dipole correction. Its k-mesh is 2×2 shifted for structures and 3×3 for energies, which are extrapolated from a Gaussian smearing of 0.2 eV. Each energy had a search for lower electronic states. rev-vdW-DF2's also tested for a magnet, and the other methods have spin only where it found one. In a bond or a structure the slab's atoms are marked (s) and the layer's (l), and z is from the slab's highest atom under the layer alone. Atoms count as bonded within 1.22 times the sum of their covalent radii plus 0.1 Å, and hollows of different stacking aren't told apart. Wavenumbers are with the slab held still, so by the reduced mass the stretch of a bond to one of its atoms is too low, by up to about half where that atom is much the lighter. The layer is held still too, so the stretch of a heavy atom's bond to one of its light atoms can be several times too low. The layer's copies are spectators, and whatever the equation names is added to them. Every structure has that same count, which stay whole on the slab but are arranged anew, and its energy is taken against the layer alone, as its own search arranged it, which needn't be the lowest way. What is added can squeeze the spectators into the rest of a small cell, which can cost more than on a wide face at this coverage. Only a metal atom that is added, bare or in a complex, may bond to spectators, and not if one of its ligands is their like. Any other bond to one counts as another species, and so as another step. Whether such a layer would form, or last at a process's temperature, isn't tested here. Each reactant and product is at its lowest found, in a cell of its own with the whole layer. But SiH3Cl* was sought by landing the free molecule, so a lower form may lie behind a barrier. A path may pass through such a form, and the values still count from the given one.", "the_layer_alone_in_rev-vdW-DF2": {"copies_by_their_bonds": {"O to 1 Si": 3, "O to 1 Si and 1 Ti": 3}, "it_rebuilds_the_face": "It moves atoms of the slab by up to about 1.1 Å."}, "search": "The learned potential PET-MAD began 18 scans and 40 guesses with the bonds half made, tried tops in 96 further arrangements of the spectators, and refined the lowest. DFT tried 3 of its lowest paths, and a lower one may exist. Moves between sites, of the spectators too, are taken to be faster than the step.", "known_errors": ["Against 15 barriers of small molecules on Ru, Rh, Ir and NiAl, derived from measurements (three are those of functionals that match molecular beams, one of them RPBE), the mean absolute error was 0.41 eV (46% of the mean size) in rev-vdW-DF2, 0.50 (55%) in r²SCAN+rVV10, 0.35 (39%) in optB88-vdW and 0.16 (18%) in RPBE. On average rev-vdW-DF2 put the 7 from the gas 0.56 eV (77%) too low, the 5 splittings on the surface 0.29 eV (31%) too low and the 3 recombinations 0.28 eV (22%) too high. In rev-vdW-DF2, 29 differences between them of over 0.2 eV (0.87 on average) were 58% off, and 86% had the right sign. So rev-vdW-DF2 missed our pass mark (0.2 eV and 25%, with differences under 50% off and 85% right in sign). RPBE met it. Trends between faces are barely tested. No measured case had a halogen, a precursor or a large ligand, or was on Mo or a silicide.", "That check is of clean faces. Among spectators only two values were checked, water's binding among O on Ru and CO's barrier to burning among O on Rh (with 0.44 of a layer, against the measured 0.5), and the mean absolute error was 0.18 eV (20% of the mean size) in rev-vdW-DF2, 0.33 (37%) in r²SCAN+rVV10, 0.18 (21%) in optB88-vdW and 0.27 (30%) in RPBE. These are too few for a pass.", "A lower arrangement may exist. A fragment that is no step's reactant has seldom had such a start.", "Of 161 random states and tops on covered faces, a search twice as long from another seed found one lower by over 0.1 eV for 29 (18%), by 1.12 eV at most, and only a higher one for 25. It found one for 1 of the 2 that had none.", "In 14 random cases with no spin in the narrower cells, VASP's r²SCAN+rVV10 gave the saddles' heights over their two ends within 0.008 eV of this program's on average (1.0% of their mean size), and 0.04 eV at worst."], "outcome": "The top is a saddle that was converged on DFT's forces, with a negative curvature along its mode. DFT relaxations from its two sides gave the structures before and after it. Those could stop at 0.05 eV/Å, so either may be a shelf and no true minimum.", "top_above_the_reactants_eV": {"covered": {"r²SCAN+rVV10": 0.43, "optB88-vdW": 0.64, "RPBE": 1.54}}, "top_above_the_free_molecule_eV": {"covered": {"r²SCAN+rVV10": 0.21, "optB88-vdW": 0.32, "RPBE": 1.63, "signs": "agree"}}, "top_above_the_products_eV": {"covered": {"r²SCAN+rVV10": 0.2, "optB88-vdW": 0.21, "RPBE": 0.08}}, "reaction_energy_eV": {"covered": {"rev-vdW-DF2": 0.18, "r²SCAN+rVV10": 0.23, "optB88-vdW": 0.43, "RPBE": 1.46, "range": "1.28 eV, 223% of their mean size (0.25 eV without RPBE)", "signs": "agree"}, "clean": {"rev-vdW-DF2": -0.57, "r²SCAN+rVV10": -0.57, "optB88-vdW": -0.45, "RPBE": -0.27}}, "rates": {"about": "By transition-state theory, at kT/h over the highest in free energy of the top and the two sides, with no tunnelling, diffusion or count of equivalent paths. Where two fragments meet, a constant is per site, and is to be multiplied by both coverages. The adsorbate's atoms vibrate harmonically on a rigid slab, with imaginary modes and those under 50 cm⁻¹ raised to that, which understates the entropy of what is loosely bound. They leave out the layer's own vibrations and the entropy of its arrangements.", "°C": [200, 300, 400], "forward": {"rev-vdW-DF2_zero_point_change_to_the_top_eV": -0.08, "rev-vdW-DF2_prefactor_over_the_top_at_300_°C_per_s": "3.0e+10", "log10_rate_constant_per_s": {"rev-vdW-DF2": [6.1, 6.9, 7.4], "r²SCAN+rVV10": [6.8, 7.4, 7.9], "optB88-vdW": [4.5, 5.5, 6.2], "RPBE": [-5.1, -2.4, -0.5], "range": [11.9, 9.8, 8.4], "range_without_RPBE": [2.3, 1.9, 1.7]}}, "backward": {"rev-vdW-DF2_zero_point_change_to_the_top_eV": 0.01, "rev-vdW-DF2_prefactor_over_the_top_at_300_°C_per_s": "1.2e+13", "log10_rate_constant_per_s": {"rev-vdW-DF2": [9.6, 10.2, 10.7], "r²SCAN+rVV10": [10.8, 11.2, 11.5], "optB88-vdW": [10.6, 11.1, 11.4], "RPBE": [12.1, 12.3, 12.4], "range": [2.5, 2.1, 1.7], "range_without_RPBE": [1.2, 1.0, 0.8]}}, "from_the_gas": {"about": "Of an ideal gas that is trapped at every collision, and then either leaves or takes this step, on 15 sites a nm². It assumes a free way to where the path begins, which may be a ready hole in the layer, so the real chance may be orders of magnitude lower.", "collisions_per_site_and_s_at_10_Pa": [9900.0, 9000.0, 8300.0], "log10_chance_per_collision_if_the_way_in_is_free": {"rev-vdW-DF2": [-6.8, -6.3, -5.9], "r²SCAN+rVV10": [-6.2, -5.8, -5.5], "optB88-vdW": [-7.5, -6.8, -6.3], "RPBE": [-21.4, -18.3, -16.1], "range": [15.2, 12.5, 10.6], "range_without_RPBE": [1.3, 1.0, 0.8]}}}, "in_rev-vdW-DF2": {"apart": {"SiH3Cl*": "it lies clear of the slab", "H*": "H to 1 Si and 1 Ti", "SiH2Cl*": "Si to 3 Si and 3 Ti; H to 1 Ti; H to 2 Ti"}, "along_the_path": {"before": {"eV_against_the_top_on_the_structures_mesh": -0.03, "parting_Si1–H3_Å": 1.73, "bonded": "Si to 2 Si and 2 Ti; H to 1 Ti (×2)"}, "top": {"eV_against_the_top_on_the_structures_mesh": 0.0, "parting_Si1–H3_Å": 2.05, "bonded": "Si to 2 Si and 2 Ti; H to 1 Ti (×2)"}, "after": {"eV_against_the_top_on_the_structures_mesh": -0.17, "parting_Si1–H3_Å": 3.14, "bonded": "Si to 2 Si and 2 Ti; H to 1 Si and 1 Ti; H to 1 Ti"}}, "at_the_top": {"bonds_to_the_slab_Å": {"Si1–Si(s)": [2.53, 2.64], "Si1–Ti(s)": [2.54, 2.83], "H3–Ti(s)": [1.78], "H4–Ti(s)": [2.03]}, "own_bonds_Å": {"Si1–H2": 1.52, "Si1–H4": 1.58, "Si1–Cl5": 2.16}, "bader_charge_e": -0.87, "bader_charges_e": {"Si1": 1.54, "H2": -0.62, "H3": -0.41, "H4": -0.63, "Cl5": -0.74}, "work_function_eV": {"the_layer_alone": 3.34, "with_it": 3.51}, "wavenumbers_cm-1": "399i 91 121 168 212 253 419 552 602 741 790 1035 1640 1650 1944", "to_the_nearest_spectators_Å": ["H3–H(l) 1.99", "H2–H(l) 2.25", "Cl5–H(l) 2.52"], "structure_Å": "Si1 0.00 0.00 0.30; H2 -0.21 1.18 1.24; H3 -1.94 -0.63 0.13; H4 1.45 0.38 -0.19; Cl5 0.41 -1.31 1.97; Ti(s) 1.23 0.49 -2.21; Ti(s) -1.66 -0.32 -1.59; Si(s) 0.29 -1.98 -1.42; Si(s) -0.63 2.23 -0.74; H(l) -2.38 -0.46 2.07; H(l) -1.66 2.21 2.63; H(l) 2.64 -2.27 2.64"}}, "notes": ["On the clean face's lowest proposed path DFT found no saddle, as it only falls towards the products, so there is no top to compare."], "doubts": ["The barrier to getting through the layer from the gas has no estimate here, and may be what limits this step.", "Some of these results are doubtful; see the notes after them."], "notes_on_the_results": {"doubts": ["SiH3Cl*, with the layer, moves an atom of the slab by about 1.12 Å, so it doesn't simply lie on the face as that was cut.", "In rev-vdW-DF2 2 of 7 starts of SiH3Cl* didn't stay as they were. The lowest of those became SiH2Cl* + H*, 0.48 eV above the given state, which may be short-lived.", "SiH3Cl* on the clean face has a pose 0.24 eV lower in rev-vdW-DF2 that counts as broken, though its Si–H distance is only 1.93 Å, so its energy depends on where a bond is taken to end.", "In rev-vdW-DF2 3 of 5 starts of SiH3Cl* on the clean face didn't stay as they were. The lowest of those became SiH2Cl* + H*, 0.24 eV below the given state, which may be short-lived.", "H*, with the layer, moves an atom of the slab by about 1.46 Å, so it doesn't simply lie on the face as that was cut.", "SiH2Cl*, with the layer, moves an atom of the slab by about 1.58 Å, so it doesn't simply lie on the face as that was cut.", "The top, with the layer, moves an atom of the slab by about 1.3 Å, so it doesn't simply lie on the face as that was cut."]}, "run_times": ["a search for a fragment's layers with the learned potential PET-MAD (204 atoms): 7,792 s on 16 vCPUs (AMD EPYC).", "anneals by molecular dynamics, and relaxations with a learned potential, and not DFT (138 atoms): 134 s on one shared H100.", "relaxations with a learned potential, and not DFT (138 atoms): 3 s on one shared H100.", "rev-vdW-DF2 relaxation of a slab in our DFT code, 5 runs (138 atoms): 222 to 337 s each on 16 vCPUs (AMD EPYC, Intel Xeon).", "rev-vdW-DF2 single point on a slab in our DFT code, with a search for lower electronic states, 3 runs (138 to 143 atoms): 53 to 401 s each on 16 vCPUs (AMD EPYC).", "a search for a fragment's poses with the learned potential PET-MAD (77 atoms): 206 s on 16 vCPUs (AMD EPYC).", "a search for a step's saddles with the learned potential PET-MAD, 2 runs (77 to 143 atoms): 791 to 2,547 s each on 16 vCPUs (AMD EPYC).", "a search for a fragment's poses among spectators with the learned potential PET-MAD (143 atoms): 2,839 s on 16 vCPUs (AMD EPYC).", "rev-vdW-DF2 search for a saddle and its ends in our DFT code, with the learned potential PET-MAD choosing the steps (143 atoms): 940 s on 16 vCPUs (AMD EPYC).", "r²SCAN+rVV10 single point on a slab in our DFT code, with a search for lower electronic states, 2 runs (138 to 143 atoms): 143 to 217 s each on 16 vCPUs (AMD EPYC).", "optB88-vdW single point on a slab in our DFT code, with a search for lower electronic states, 2 runs (138 to 143 atoms): 62 to 77 s each on 16 vCPUs (AMD EPYC).", "RPBE single point on a slab in our DFT code, with a search for lower electronic states, 2 runs (138 to 143 atoms): 60 to 62 s each on 16 vCPUs (AMD EPYC).", "rev-vdW-DF2 force constants of an adsorbate by finite differences in our DFT code (143 atoms): 572 s on 16 vCPUs (AMD EPYC)."]}